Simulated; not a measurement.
{"formula": "Ra2MoF8", "space_group": "C2/m", "property": "magnetic ordering temperature, exchange couplings and magnons", "method": {"name": "r²SCAN+U (U = 2.7 eV on Mo) fit to collinear orders' energies, with a classical Monte Carlo", "program": "The DFT code and UppASD 6.0.2", "known_error": "On oxides and fluorides with a U it was mostly too low, and came within a quarter of the measured ordering temperature for 7 of 9 in our first test but only 1 of 11 in a second, where it gave 0.1 to 2 times the measured one, and it was far too high for a ferromagnetic iodide."}, "notes": ["These values belong to the calculated collinear order, which may well not be the real one, and another order would have others.", "The couplings are from the energies of collinear orders, with the relaxed crystal held. 10 runs were made, in cells of up to 22 atoms. The k-meshes have 24 to 36 points.", "The model leaves out anisotropy, which can hold a collinear order against a small gain.", "The Curie–Weiss temperature is much rougher than an ordering temperature, and can have the wrong sign where couplings compete.", "A coupling's neighbours are the number of such pairs that an atom of its first site has, on average.", "With the same couplings, quantum spins S would have mean-field and Curie–Weiss temperatures (S + 1)/S times as large as these classical ones.", "With a U the couplings and magnons may still be too strong. Classical spins order too low, which can hide that in the temperature.", "The values leave out spin–orbit coupling.", "The remaining notes are on the crystal's structure and ground state.", "Nearly all the compounds of Ra from which the hull is built are copies of like elements' compounds, so a missing competing phase is likelier than usual.", "The gap in r²SCAN+U may be too narrow, but a U on Mo or W can also open a gap in a crystal that is really a metal.", "r²SCAN+U can choose the wrong magnetic order, or give one to a crystal that really has none."], "caution": "Some of these results are doubtful; see the notes after them.", "values": {"curie_temperature_K": null, "mean_field_temperature_K": null, "curie_weiss_temperature_K": -0.56, "model_keeps_the_order": false, "magnon_bandwidth_meV": null, "mean_spins_with_what_they_induce_μB": {"Mo": 2.0}, "chief_couplings": [{"pair": "Mo–Mo", "distance_Å": 5.08, "neighbours": 2, "J_meV": -0.07}, {"pair": "Mo–Mo", "distance_Å": 6.86, "neighbours": 4, "J_meV": 0.0}, {"pair": "Mo–Mo", "distance_Å": 7.38, "neighbours": 4, "J_meV": 0.0}, {"pair": "Mo–Mo", "distance_Å": 8.15, "neighbours": 2, "J_meV": 0.0}]}, "structure": {"cell": {"a": 11.029, "b": 8.152, "c": 5.082, "beta": 109.08}, "sites": [["Ra", "4i", 0.335, 0, 0.642], ["Mo", "2a", 0, 0, 0], ["F", "4i", 0.1071, 0, 0.7679], ["F", "4i", 0.4113, 0, 0.1946], ["F", "8j", 0.1188, 0.165, 0.2424]], "relaxed_in": "r²SCAN+U (U = 2.7 eV on Mo)", "starting_structure": "a guess, made by putting other elements into another crystal's structure, with its cell estimated from like compounds, by learned potentials and a fit to DFT's volumes"}, "ground_state": {"method": "r²SCAN+U", "program": "dft", "energy_above_hull_meV_per_atom": 40, "magnetic_order": "ferromagnetic", "kind_of_order_is_decided_in_this_method": false}, "notes_on_the_results": {"notes": ["They are fitted to E = −Σ J e·e over pairs of unit vectors, so a positive J favours parallel spins. There are 4 couplings, out to 8.2 Å, which take in those of longer bonds. The fit misses the energies by 0.00 meV per spin, where those energies span 0.16 meV per spin. One of the orders lies 0.16 meV per spin below the calculated order.", "All of one atom's couplings add up to: Mo −0.14 meV.", "Cooled in UppASD, the model ends in another collinear order, 0.16 meV per spin below this order. In that state the Mo–Mo pairs at 5.08 Å that are parallel in this order have a mean cosine of −1.00, and the Mo–Mo pairs at 6.86 Å that are parallel in this order have a mean cosine of −1.00.", "In a classical Monte Carlo (UppASD) the cooled state orders at 0.32 K, against 0.67 K in mean field. Since that state isn't the collinear order that was calculated, neither of its temperatures is given as a value.", "The remaining notes are on the crystal's structure and ground state.", "Started from a learned potential's guess instead, DFT relaxes the crystal into another form, with space group P-1 and 16.66 Å³ per atom, which is 31 meV per atom lower, and which the energy above the hull doesn't count.", "The magnetic order is undecided, since the lowest states are too close to rank with confidence.", "The gap depends on the order: in r²SCAN+U and on the same k-points, another state, with opposed spins and no net moment, has a gap that is 0.06 eV wider."]}, "run_times": {"this_property": ["r²SCAN+U single point, 8 runs (22 atoms, spin-polarised): from 11 s (3×3×3 k-mesh) to 40 s (36 k-points) on 16 vCPUs, summing to 3.6 min.", "r²SCAN+U single point, 2 runs (22 atoms, 24 k-points, spin-polarised): 1.7 to 1.9 min each on 4 vCPUs (Intel Xeon).", "UppASD, classical Heisenberg Monte Carlo temperature scan with the model's ground state (1 spin and 6 couplings per cell, supercells of some thousands of spins): 32 s on 16 vCPUs (AMD EPYC).", "Together these used 81 vCPU-minutes."]}}